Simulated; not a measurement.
{"title": "On fluorinated monoclinic ZrO₂(-111), with 18.0 F per nm², one Zr atom takes 2 PEt₃", "sort": "ligand addition", "process": "A model of a step in thermal atomic layer etching. Materials and reagents are varied systematically, so this pair needn't be a known or workable etch.", "surface": "fluorinated monoclinic ZrO₂(-111), with 18.0 F per nm². The reacting atom is one of the top Zr atoms, chosen for its bonds to F. As prepared it has 5 F and 3 O as neighbours, of which 1 F is terminal. But the starting surface here is a rebuilt form that a search found, 0.85 eV below the prepared one in r²SCAN+rVV10, in which the Zr atom has already come out onto the surface, 6.4 Å from its site, and has 6 F as neighbours. An O and an F have also traded sites 8 Å from that atom, which gives 0.2 eV of that gain.", "notation": "Each energy is that of its equation's right side less the left, so it's negative where energy is released. What isn't in square brackets is a gas. PEt₃ is triethylphosphine.", "series": [{"series": "On fluorides and fluorinated surfaces, a metal atom takes 2 PEt₃", "what_changes": "the surface", "here": "fluorinated monoclinic ZrO₂(-111), with 18.0 F per nm²"}, {"series": "On fluorinated monoclinic ZrO₂(-111), with 18.0 F per nm², one Zr atom takes 2 of a neutral base", "what_changes": "the ligand", "here": "PEt₃"}, {"series": "On fluorinated monoclinic ZrO₂(-111), with 18.0 F per nm², one Zr atom takes one PEt₃ after another", "what_changes": "their number", "here": 2}], "method": {"slab": "The slab was cut from the bulk crystal, with 3 trilayers, of which the lowest is held. Some of the top layer's O were each exchanged for two F, at places that were sought with the learned potential PET-MAD and ranked in r²SCAN+rVV10. That layer is an oxyfluoride, with about a quarter of the F below the surface. Its back has the same ending, which is held too. For this record DFT relaxed all but the 48 held atoms of the slab's 132 (Zr₃₆O₄₈F₄₈), in a periodic cell of 11.97 by 12.18 Å at 114° (1.33 nm²) that is 30 Å high.", "dft": "Plane-wave PAW DFT in our DFT code, with a cutoff of 570 eV (around which the plane waves fade out), the Γ point alone, Gaussian smearing of 0.02 eV and a dipole correction. Each gas is one molecule in a box, at the same cutoff. Structures were converged on r²SCAN+rVV10's own forces, to 0.03 eV/Å unless a doubt says otherwise, by our optimiser, in which a learned potential only chooses the next point. Each energy is then a single point with a search for lower electronic states, magnetic ones included. The values in HSE06-D3(BJ), rev-vdW-DF2, RPBE and ωB97M-V are such single points on r²SCAN+rVV10's structures, and not those methods' own minima or saddles. RPBE has no dispersion term, so can put a state that dispersion binds, as it does a large adsorbed molecule, far too high.", "search": "Each changed surface was searched with the potential PET-MAD-S 1.6, learned from r²SCAN without spin, with D3(BJ) added, in 432 to 1008 relaxations from random starts, short hot dynamics, ligands placed anew and hops of anions. Only forms in which every ligand is whole and bonded to the reacting atom, and no other metal atom has moved by over 1.6 Å, were counted. Those counts include a deeper search, from new starts and with more moves of anions, for the starting surface, the surface with 1 PEt₃ on its Zr atom, the surface with 2 PEt₃ on its Zr atom and the surface without its Zr atom and 4 F. The prepared surface stays the start unless DFT puts another form over 0.1 eV lower. For the surface with 1 PEt₃ on its Zr atom, DFT also relaxed a form that was found from another start, or on the matching slab of Hf. For the surface with 2 PEt₃ on its Zr atom, DFT also relaxed a form that was found from another start, or on the matching slab of Hf. A further search began from a form of the state before that DFT had relaxed. The vacancy was also searched without the limit on moves, which found nothing over 0.1 eV below the given form. More starts were then made from these states' forms and their relatives' (with other ligands, or more or fewer, on this slab or a like one), and most were first relaxed and ranked with a second learned potential. Such a start led DFT to the given form of [the starting surface] and [the surface without its Zr atom and 4 F]. This record's counts and times leave out that ranking, and the starts that weren't kept. Molecules' shapes and spins were searched with the learned potential OrbMol-v2. DFT relaxed the lowest one or few of each, and its own lowest is given. A lower form may exist."}, "known_errors": ["This sort of step hasn't been checked against measurements on surfaces.", "A search with twice the effort and another seed led DFT to a form of one of the changed surfaces over 0.1 eV lower in 11 of 46 repeated cases (by up to 1.33 eV). Those repeats were made without any deeper search. On halides, slabs with 1.5 to 2.1 times the atoms changed 12 cases' energies by 0.076 eV on average (2.1% of their mean size), and by at most 0.22. VASP, on the same structures and where it found the same total moments, changed 26 cases' energies by 0.035 eV on average (1.3% of their mean size), and by at most 0.18. A finer k-mesh changed 24 cases' energies by 0.007 eV on average (0.2% of their mean size), and by at most 0.08.", "With two or more ligands on the atom, one search alone can miss a far lower form. ", "Molecules and crystals passed our check of the changes between like cases, against measured or tabulated enthalpies, which include the vibrations that these energies lack. r²SCAN+rVV10's mean errors, with their shares of the enthalpies' mean size, were 0.17 eV (5%) for 19 sublimations of halides, 0.10 eV (9%) for 13 gaseous dimers and adducts, 0.31 eV (33%) for 9 gas reactions that each exchange two to four F for Cl (half of it from InF₃ alone) and 0.33 eV (35%) for 4 reactions that form gaseous acetylacetonates. In the first two groups its values mostly lie above the enthalpies. On r²SCAN+rVV10's structures the four shares were 4, 8, 50 and 52% in HSE06-D3(BJ); 11, 10, 39 and 46% in rev-vdW-DF2; 43, 42, 41 and 53% in RPBE; 4, 5, 35 and 24% in ωB97M-V.", "Energies are electronic ones, extrapolated to no smearing, with no zero-point, thermal or entropy terms and no spin–orbit coupling. They hold for this slab and coverage, and the slab's size wasn't varied for this case.", "These are differences between minima. No barrier was calculated, nor any decomposition of the ligands, and each gas is the one written molecule, though some would condense or form larger ones."], "doubts": ["Some of these results are doubtful; see the notes after them."], "values": [{"quantity": "energy to take up the last ligand", "definition": "[the surface with 1 PEt₃ on its Zr atom] + PEt₃ → [the surface with 2 PEt₃ on its Zr atom]", "eV": {"r²SCAN+rVV10": -1.61, "HSE06-D3(BJ)": -1.74, "rev-vdW-DF2": -1.44, "RPBE": -0.15, "ωB97M-V": -1.58}, "agreement": "The 4 methods with dispersion agree on the sign, and span 0.30 eV, or 19% of r²SCAN+rVV10's value. RPBE, without dispersion, has the same sign as r²SCAN+rVV10."}, {"quantity": "energy for the atom to leave with its ligands", "definition": "[the surface with 2 PEt₃ on its Zr atom] → [the surface without its Zr atom and 4 F] + ZrF₄(PEt₃)₂", "eV": {"r²SCAN+rVV10": 4.18, "HSE06-D3(BJ)": 4.25, "rev-vdW-DF2": 3.37, "RPBE": 0.36, "ωB97M-V": 4.3}, "agreement": "The 4 methods with dispersion agree on the sign, and span 0.93 eV, or 22% of r²SCAN+rVV10's value. RPBE, without dispersion, has the same sign as r²SCAN+rVV10."}, {"quantity": "energy for the atom to leave as its plain halide", "definition": "[the starting surface] → [the surface without its Zr atom and 4 F] + ZrF₄", "eV": {"r²SCAN+rVV10": 2.66, "HSE06-D3(BJ)": 2.46, "rev-vdW-DF2": 2.09, "RPBE": 0.89, "ωB97M-V": 2.71}, "agreement": "The 4 methods with dispersion agree on the sign, and span 0.62 eV, or 23% of r²SCAN+rVV10's value. RPBE, without dispersion, has the same sign as r²SCAN+rVV10."}, {"quantity": "energy of the whole removal from this site", "definition": "[the starting surface] + 2 PEt₃ → [the surface without its Zr atom and 4 F] + ZrF₄(PEt₃)₂", "eV": {"r²SCAN+rVV10": 0.8, "HSE06-D3(BJ)": 0.63, "rev-vdW-DF2": 0.51, "RPBE": 0.28, "ωB97M-V": 0.91}, "agreement": "The 4 methods with dispersion agree on the sign, and span 0.40 eV, or 50% of r²SCAN+rVV10's value. RPBE, without dispersion, has the same sign as r²SCAN+rVV10."}], "notes": ["In the search for the surface with 1 PEt₃ on its Zr atom, the learned potential met a form 0.31 eV below the given one, in which a ligand broke up or bonded to another atom than a metal's, and which DFT didn't calculate. That form was passed over, so the state may be metastable.", "With 1 PEt₃, 1 of the surface's own O has changed site. That state's energy includes this, on which the methods can differ much.", "With 2 PEt₃, 1 of the surface's own O has changed site. That state's energy includes this, on which the methods can differ much."], "states": {"about": "All of these are r²SCAN+rVV10's, unless a key names another method. An atom's number is its place in the cell, and a bonded neighbour is any atom within about 1.3 times the sum of the covalent radii. A slab's gap and edges are those of the whole thin slab at its k-points, surface states and underside included, so they aren't the material's own. Where a molecule has no bound empty level, its LUMO is a state of its box. The dipole is the whole cell's, and is positive where its positive end is on top. Numbers differ from state to state. Positions are those of the reacting atom, its ligands and their bonded neighbours, or of the atoms around a vacancy, with the vacuum along +z.", "each": [{"state": "the starting surface", "formula": "Zr₃₆O₄₈F₄₈", "other_starts_relaxed_by_dft_lie_higher_by_eV": [0.19, 0.33, 0.33, 0.37, 0.37, 0.43, 0.43, 0.85], "bonded_neighbours_Å": {"Zr112": "F128 1.89, F131 1.89, F95 1.90, F124 2.22, F130 2.22, F127 2.24"}, "bonds_that_tie_it_to_the_surface_Å": {"Zr112": [2.22, 2.22, 2.24]}, "bader_charges_e": {"Zr112": 2.82}, "gap_eV": {"r²SCAN+rVV10": 4.6, "HSE06-D3(BJ)": 5.74}, "band_edges_from_the_vacuum_eV": {"r²SCAN+rVV10": {"highest_filled": -9.79, "lowest_empty": -5.18}, "HSE06-D3(BJ)": {"highest_filled": -10.65, "lowest_empty": -4.91}}, "dipole_e_Å": -0.2, "positions_Å": "F95 0.27 -3.77 18.82; Zr112 -0.48 -2.16 18.16; F124 -1.20 -0.70 16.65; F127 0.88 -2.41 16.40; F128 -1.99 -1.82 19.26; F130 -1.85 -3.40 16.92; F131 0.73 -0.84 18.77"}, {"state": "the surface with 1 PEt₃ on its Zr atom", "formula": "Zr₃₆PC₆H₁₅O₄₈F₄₈", "other_starts_relaxed_by_dft_lie_higher_by_eV": [0.34, 0.34, 0.4, 0.94, 1.04, 1.32, 1.33, 1.53, 1.53], "bonded_neighbours_Å": {"Zr112": "F117 1.90, F115 1.90, F130 2.09, F118 2.13, F121 2.14, P133 2.77"}, "bonds_that_tie_it_to_the_surface_Å": {"Zr112": [2.09, 2.13, 2.14]}, "ligands'_bonds_to_metal_atoms_Å": ["PEt₃: P133–Zr112 2.77"], "rise_from_its_starting_place_Å": -0.12, "bader_charges_e": {"Zr112": 2.75, "P133": 1.52, "sum over the ligands": 0.25}, "gap_eV": {"r²SCAN+rVV10": 3.63, "HSE06-D3(BJ)": 4.51}, "dipole_e_Å": 1.21}, {"state": "the surface with 2 PEt₃ on its Zr atom", "formula": "Zr₃₆P₂C₁₂H₃₀O₄₈F₄₈", "other_starts_relaxed_by_dft_lie_higher_by_eV": [0.1, 0.15, 0.4, 0.57, 0.61, 0.62, 1.49, 1.49, 2.02, 2.05], "bonded_neighbours_Å": {"Zr112": "F115 1.93, F117 1.94, F118 2.15, F121 2.18, F130 2.19, P133 2.80, P155 2.80"}, "bonds_that_tie_it_to_the_surface_Å": {"Zr112": [2.15, 2.18, 2.19]}, "ligands'_bonds_to_metal_atoms_Å": ["PEt₃: P133–Zr112 2.80", "PEt₃: P155–Zr112 2.80"], "rise_from_its_starting_place_Å": -0.07, "bader_charges_e": {"Zr112": 2.66, "P133": 1.58, "P155": 1.59, "sum over the ligands": 0.48}, "gap_eV": {"r²SCAN+rVV10": 2.87, "HSE06-D3(BJ)": 3.71}, "band_edges_from_the_vacuum_eV": {"r²SCAN+rVV10": {"highest_filled": -5.81, "lowest_empty": -2.94}, "HSE06-D3(BJ)": {"highest_filled": -6.36, "lowest_empty": -2.66}}, "dipole_e_Å": 1.48, "positions_Å": "Zr112 -0.28 -2.05 18.09; F115 -1.67 -1.93 19.43; F117 1.41 -2.20 19.01; F118 0.93 -2.51 16.37; F121 -1.06 -0.67 16.60; F130 -1.72 -3.20 16.91; P133 0.20 0.51 19.11; C134 1.87 1.18 18.75; C135 2.23 2.51 19.42; C136 -1.00 1.81 18.63; C137 -2.44 1.45 18.99; C138 0.07 0.48 20.94; C139 1.16 -0.33 21.63; H140 2.58 0.40 19.00; H141 1.92 1.29 17.67; H142 2.23 2.44 20.51; H143 3.23 2.80 19.10; H144 1.55 3.31 19.12; H145 -0.70 2.75 19.10; H146 -0.89 1.95 17.55; H147 -3.13 2.20 18.59; H148 -2.58 1.39 20.07; H149 -2.73 0.49 18.56; H150 0.07 1.52 21.29; H151 -0.92 0.07 21.17; H152 2.15 0.08 21.43; H153 1.01 -0.31 22.71; H154 1.16 -1.36 21.30; P155 -0.28 -4.67 19.11; C156 1.02 -5.86 18.60; C157 2.44 -5.32 18.70; C158 -0.06 -4.47 20.92; C159 -0.07 -5.76 21.74; C160 -1.81 -5.63 18.89; C161 -3.08 -4.94 19.39; H162 0.78 -6.13 17.57; H163 0.89 -6.77 19.19; H164 3.15 -6.05 18.31; H165 2.56 -4.39 18.14; H166 2.72 -5.11 19.74; H167 0.88 -3.93 21.05; H168 -0.85 -3.79 21.25; H169 0.74 -6.43 21.46; H170 0.04 -5.53 22.80; H171 -1.01 -6.30 21.62; H172 -1.68 -6.61 19.37; H173 -1.89 -5.85 17.82; H174 -3.23 -3.97 18.91; H175 -3.05 -4.77 20.47; H176 -3.95 -5.56 19.17"}, {"state": "PEt₃", "formula": "PC₆H₁₅", "other_starts_relaxed_by_dft_lie_higher_by_eV": [0.1], "bader_charges_e": {"P1": 1.51}}, {"state": "the surface without its Zr atom and 4 F", "formula": "Zr₃₅O₄₈F₄₄", "other_starts_relaxed_by_dft_lie_higher_by_eV": [0.06, 0.09, 0.1, 0.12, 0.15, 1.17, 1.21, 1.3, 1.33, 1.37], "bonded_neighbours_Å": {"F123": "Zr105 1.89", "F126": "Zr111 1.89", "F121": "Zr102 1.89", "Zr105": "F123 1.89, F99 2.23, O92 2.12, O109 2.15, O89 2.19, O86 2.23, O79 2.25", "F124": "Zr106 1.90", "Zr112": "F127 1.88, F117 2.12, F100 2.24, F114 2.41, O85 2.06, O109 2.15, O89 2.16", "Zr106": "F124 1.90, F119 2.19, O88 2.11, O108 2.13, O85 2.16, O91 2.25, O80 2.30"}, "gap_eV": {"r²SCAN+rVV10": 4.55, "HSE06-D3(BJ)": 5.69}, "dipole_e_Å": 0.01, "positions_Å": "Zr105 8.45 9.46 14.56; Zr106 14.61 13.20 14.60; Zr112 11.37 10.92 15.24; F121 5.50 10.90 16.69; F123 8.24 9.57 16.44; F124 14.81 12.93 16.47; F126 4.81 7.33 17.01"}, {"state": "ZrF₄(PEt₃)₂", "formula": "ZrP₂C₁₂H₃₀F₄", "other_starts_relaxed_by_dft_lie_higher_by_eV": [0.06], "bonded_neighbours_Å": {"Zr1": "F2 1.93, F4 1.93, F3 1.97, F5 1.97, P6 2.88, P28 2.88"}, "bader_charges_e": {"Zr1": 2.69, "F2": -0.72, "F3": -0.75, "F4": -0.72, "F5": -0.75, "P6": 1.55, "P28": 1.55}, "homo_lumo_gap_eV": {"r²SCAN+rVV10": 4.64, "HSE06-D3(BJ)": 5.52}, "positions_Å": "Zr1 11.80 11.23 11.08; F2 12.82 10.66 12.62; F3 10.63 12.54 11.97; F4 12.90 12.45 10.07; F5 12.02 9.63 9.96; P6 9.74 9.61 12.29; C7 10.14 9.39 14.07; C8 10.18 10.71 14.83; C9 8.07 10.37 12.30; C10 7.02 9.72 13.19; C11 9.47 7.89 11.71; C12 10.75 7.06 11.73; H13 11.13 8.93 14.10; H14 9.43 8.69 14.52; H15 10.47 10.54 15.87; H16 10.89 11.41 14.39; H17 9.20 11.20 14.84; H18 8.22 11.42 12.56; H19 7.73 10.37 11.25; H20 6.84 8.68 12.92; H21 6.07 10.25 13.11; H22 7.32 9.74 14.24; H23 8.69 7.42 12.30; H24 9.10 7.97 10.68; H25 11.54 7.55 11.16; H26 11.11 6.92 12.75; H27 10.58 6.07 11.31; P28 9.95 11.64 8.92; C29 10.88 12.26 7.46; C30 11.93 11.27 6.97; C31 9.11 10.12 8.31; C32 8.39 10.22 6.97; C33 8.59 12.87 9.10; C34 9.11 14.24 9.51; H35 11.37 13.18 7.79; H36 10.18 12.52 6.67; H37 12.49 11.69 6.14; H38 12.64 11.02 7.77; H39 11.48 10.33 6.63; H40 9.89 9.35 8.29; H41 8.42 9.82 9.10; H42 7.59 10.96 7.00; H43 7.93 9.26 6.72; H44 9.07 10.47 6.16; H45 8.02 12.93 8.17; H46 7.91 12.48 9.87; H47 9.69 14.18 10.43; H48 9.73 14.68 8.73; H49 8.27 14.93 9.68"}, {"state": "ZrF₄", "formula": "ZrF₄", "bonded_neighbours_Å": {"Zr1": "F5 1.90, F3 1.90, F2 1.90, F4 1.90"}, "bader_charges_e": {"Zr1": 2.75, "F5": -0.69}}]}, "notes_on_the_results": {"doubts": ["In the surface with 2 PEt₃ on its Zr atom the ligands come within 2.4 Å of their periodic images, so its energy is that of a crowded layer."]}, "run_times": ["r²SCAN+rVV10 relaxation in our DFT code, with the learned potential PET-MAD choosing the steps, 51 runs (127 to 176 atoms): 41 to 329 s each on 16 vCPUs (AMD EPYC, AMD EPYC 9755, Intel Xeon).", "r²SCAN+rVV10 single point in our DFT code, with a search for lower electronic states, 51 runs (127 to 176 atoms): 79 to 486 s each on 16 vCPUs (AMD EPYC, AMD EPYC 9755, Intel Xeon, Intel Xeon 6975P-C).", "search for low forms with the learned potential PET-MAD and D3(BJ), 12 runs (127 to 176 atoms): 812 to 11,274 s each on 16 vCPUs (AMD EPYC, Intel Xeon).", "search for low forms with the learned potential PET-MAD and D3(BJ), 2 runs (132 atoms): 2,909 to 4,368 s each on 32 vCPUs (AMD EPYC, Intel Xeon).", "rev-vdW-DF2 single point in our DFT code, with a search for lower electronic states, 5 runs (127 to 176 atoms): 66 to 159 s each on 16 vCPUs (AMD EPYC, AMD EPYC 9755, Intel Xeon).", "RPBE single point in our DFT code, with a search for lower electronic states, 5 runs (127 to 176 atoms): 51 to 87 s each on 16 vCPUs (AMD EPYC, AMD EPYC 9755).", "HSE06-D3(BJ) single point in our DFT code, with a search for lower electronic states, 5 runs (127 to 176 atoms): 18 to 31 s each on one H100.", "ωB97M-V single point in our DFT code, with a search for lower electronic states, 5 runs (127 to 176 atoms): 46 to 64 s each on one H100.", "search for a molecule's low forms with the learned potential OrbMol-v2, 3 runs (5 to 49 atoms): 13 to 303 s each on 8 vCPUs (AMD EPYC, Intel Xeon).", "r²SCAN+rVV10 relaxation of a molecule in our DFT code, with the learned potential OrbMol-v2 choosing the steps, 5 runs (5 to 49 atoms): 17 to 132 s each on 16 vCPUs (AMD EPYC, Intel Xeon).", "r²SCAN+rVV10 single point of a molecule in our DFT code, with a search for lower electronic states, 3 runs (5 to 22 atoms): 44 to 63 s each on 8 vCPUs (AMD EPYC).", "rev-vdW-DF2 single point of a molecule in our DFT code, with a search for lower electronic states, 2 runs (5 to 22 atoms): 20 to 40 s each on 8 vCPUs (AMD EPYC).", "RPBE single point of a molecule in our DFT code, with a search for lower electronic states, 2 runs (5 to 22 atoms): 12 to 18 s each on 8 vCPUs (AMD EPYC).", "HSE06-D3(BJ) single point of a molecule in our DFT code, with a search for lower electronic states, 2 runs (5 to 22 atoms): 12 to 15 s each on one H200.", "ωB97M-V single point of a molecule in our DFT code, with a search for lower electronic states, 2 runs (5 to 22 atoms): 14 to 21 s each on one H200.", "r²SCAN+rVV10 single point of a molecule in our DFT code, with a search for lower electronic states, 2 runs (49 atoms): 196 to 279 s each on 16 vCPUs (Intel Xeon).", "rev-vdW-DF2 single point of a molecule in our DFT code, with a search for lower electronic states (49 atoms): 115 s on 16 vCPUs (Intel Xeon).", "RPBE single point of a molecule in our DFT code, with a search for lower electronic states (49 atoms): 52 s on 16 vCPUs (AMD EPYC 9755).", "HSE06-D3(BJ) single point of a molecule in our DFT code, with a search for lower electronic states (49 atoms): 18 s on one H100.", "ωB97M-V single point of a molecule in our DFT code, with a search for lower electronic states (49 atoms): 37 s on one H100."]}